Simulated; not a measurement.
{"formula": "ZrTi5Fe6", "space_group": "Cmmm", "property": "orbital make-up of the electronic states", "method": {"name": "r²SCAN, with Löwdin's projections of the states", "program": "our DFT code", "known_error": "In our tests on 61 crystals, our DFT code and VASP agreed within 0.05 eV on a centre and 1 point on a share nine times in ten, but another choice of orbitals often changes a share by 10 to 60% of itself, and typically moves a centre by 0.1 eV, or by 0.3 for an early metal's d and 0.7 for a metal's p."}, "notes": ["Our DFT code projects the states on free atoms' orbitals, made orthogonal by Löwdin's method, and our own script averages over energy, so counts and shares are approximate.", "A shell's centre is the mean energy of the middle 80% of its filled states, over all its element's atoms, and its marks are the means around their 10% and 90% points. Its count includes its share of the bonds, so a formally empty shell has one too.", "Energies are from the Fermi level, and states are counted down to −12 eV, or −17 for Zr 4d and Ti 3d. A shell may have gaps between its marks, so its centre is a mean and needn't be a level. Weight in a distant band can pull a mark far out, and the centre too.", "Densities of states are of both spins, and are converged to about 5%, except beside narrow peaks and in dips. Those at the Fermi level are averaged over about 0.1 eV, so beside a steep edge they take in its tail.", "The rest of the states lies in shells that aren't named, such as most elements' outer s, or in no orbital, as between the atoms. Most metals' empty p shells aren't projected on, so their neighbours' counts and shares take in part of that weight.", "The remaining notes are on the crystal's structure and ground state.", "r²SCAN puts the magnetic metals Cr, Fe and Co too low in energy beside many of their compounds, so one that has been made can seem unstable, most of all where that element is among its competing phases."], "values": {"filled_shells": {"Zr 4d": {"electrons_per_atom": 3.3, "centre_eV": -2.87, "lower_mark_eV": -4.3, "upper_mark_eV": -1.4}, "Ti 3d": {"electrons_per_atom": 2.9, "centre_eV": -2.45, "lower_mark_eV": -3.9, "upper_mark_eV": -1.2}, "Fe 3d": {"electrons_per_atom": 7.0, "centre_eV": -2.07, "lower_mark_eV": -3.4, "upper_mark_eV": -1.2}}, "states_at_the_fermi_level_per_eV_per_atom": 0.19, "mean_states_per_eV_per_atom_in_ranges_from_the_fermi_level": {"−1.5 to 0 eV": 0.85, "−0.3 to 0 eV": 0.19, "0 to 0.3 eV": 0.26, "0 to 1.5 eV": 1.44}, "shares_at_the_fermi_level_percent": {"Ti 3d": 39, "Fe 3d": 36, "Zr 4d": 6, "the rest": 19}, "states_at_the_fermi_level_per_eV_per_atom_of_its_element": {"Zr 4d": 0.14, "Ti 3d": 0.18, "Fe 3d": 0.13}}, "structure": {"cell": {"a": 4.208, "b": 12.637, "c": 5.956}, "sites": [["Zr", "2a", 0, 0, 0], ["Ti", "2d", 0, 0, 0.5], ["Ti", "4i", 0, 0.3298, 0], ["Ti", "4j", 0, 0.3331, 0.5], ["Fe", "4l", 0, 0.5, 0.2588], ["Fe", "8n", 0, 0.1698, 0.2543]], "relaxed_in": "r²SCAN", "starting_structure": "a calculated one from the Alexandria database"}, "ground_state": {"method": "r²SCAN", "program": "our DFT code", "energy_above_hull_meV_per_atom": 58, "magnetic_order": "none"}, "notes_on_the_results": {"notes": ["Within 1.5 eV of the Fermi level the density of states, per eV and atom and averaged over about 0.1 eV, is highest (2.90) at the lower end of that range. Within 1.5 eV of the Fermi level it is lowest (0.17) at −0.05 eV."]}, "run_times": {"this_property": ["Our DFT code, r²SCAN single point with density of states (12 atoms, 486 k-points, 3,179-point k-mesh for the density of states): 36 s on 16 vCPUs (AMD EPYC)."]}}